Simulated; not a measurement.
{"formula": "ZrSn(PO4)2", "space_group": "C2/m", "property": "core-level shift in X-ray photoemission", "of": {"line": "Sn 3d", "reference": "white tin, in space group 141"}, "method": {"name": "r²SCAN without spin–orbit coupling, with a core electron taken out of one atom in a supercell of 48 atoms, and the valence electrons relaxed (ΔSCF). Our own script subtracts the reference crystal's result", "program": "VASP 6.6.1, with our DFT code and pydefect 0.10.1 for a charged supercell's images", "known_error": "In our tests on 16 lines of oxides with a gap, 11 shifts were 0.4 to 1.5 eV above the measured ones, by 1.1 on average, and the others, which were Ti's and those of the narrow-gap Bi₂O₂Se, were up to 0.8 below them."}, "notes": ["The hole leaves the supercell charged. The screening part includes a correction of +0.68 eV for its periodic images, with the electrons' permittivity of 3.3 to 3.7 that our DFT code gives in r²SCAN.", "Counted from the valence band's top, as the known error's measurements of such crystals are too, a shift tells as much of that top as of the atom's charge. Counted from the Fermi level, as most spectra are, the line would lie higher by up to that top's real distance from the conduction band. The top is r²SCAN's, whose error differs between kinds of state, so a small shift between two crystals with unlike tops may be the functional's.", "A positive shift is a higher binding energy than the reference's. The initial-state part is from the level's depth in the ground state, and the screening part is positive where the hole is screened less well than in the reference. Satellites, vibrations and surfaces are left out.", "The level's depth is from the crystal's own cell, and the screening part from two runs of the supercell with the same settings, with the hole and without. There the hole's atom is a species of its own, and the others may have softer PAW files.", "The reference was calculated at its measured structure.", "The remaining notes are on the crystal's structure and ground state.", "The gap in r²SCAN is typically 20 to 30% too narrow, by our tests."], "values": {"binding_energy_from_the_valence_band_top_eV": 485.81, "binding_energy_shift_eV": 0.91, "initial_state_part_eV": -1.38, "screening_part_eV": 2.29, "counted_from": "the valence band's top", "reference_counted_from": "the Fermi level"}, "structure": {"cell": {"a": 8.357, "b": 5.371, "c": 7.499, "beta": 89.8}, "sites": [["Zr", "2a", 0, 0, 0], ["Sn", "2c", 0, 0, 0.5], ["P", "4i", 0.356, 0, 0.77], ["O", "4i", 0.2334, 0, 0.923], ["O", "4i", 0.2837, 0, 0.5866], ["O", "8j", 0.0373, 0.2647, 0.2038]], "relaxed_in": "r²SCAN", "starting_structure": "a calculated one from the Alexandria database"}, "ground_state": {"method": "r²SCAN", "program": "our DFT code", "energy_above_hull_meV_per_atom": 59, "magnetic_order": "none"}, "run_times": {"this_property": ["Our DFT code, r²SCAN DFPT permittivity and Born charges with their ground state (12 atoms, 48 k-points, further k-points of its own for the field's response): 15 s on 16 vCPUs (AMD EPYC).", "pydefect, image-charge correction: 1 s on 4 vCPUs (Intel Xeon).", "Its runs, timed or not, include those on its reference."]}}